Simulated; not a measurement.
{"material": "amorphous Al₀.₉Mg₀.₁O₁.₄₅ on monolayer MoSe₂", "family": "amorphous insulators on monolayer channels", "design": {"channel": "MoSe2", "host": "Al", "guest": "Mg", "share": 0.1, "nitrogen": 0}, "what": "one cell of amorphous Al₀.₉Mg₀.₁O₁.₄₅", "formula": "Al46Mg5O74", "method": "Quenched from the melt with the learned potential PET-MAD, which also gave the vibrations, and relaxed with its cell in r²SCAN (our DFT code). The gap with vibrations is from one snapshot, so its difference from the gap at rest is noisy. A gap is at Γ. It passes over one filled level for every 20 anions, and up to as many empty ones that are spread over fewer than ten atoms. Our DFT code is version 0.2.0, and VASP is version 6.6.1, in our patched build r10. PET-MAD gives forces in two ways, as the gradient of its energy and by a quicker direct prediction, which needn't agree with it. This cell was quenched with the gradient, and the glasses in the method's own check against measurements with the direct forces. The optical permittivity is from r²SCAN in VASP.", "check_against_measurements": {"summary": "This method failed its check, against 20 barriers for holes by photoemission on MoS₂ and WS₂ of one or more layers. A change of insulator was 1.31 eV off (root mean square), where 0.5 was allowed and predicting no change gives 1.28. The values were 1.0 eV off, and the worst, one each of TiO₂ and ZnO, 2.5 eV. Three changes of channel on silica were 0.95 eV off, against 0.57. Six conduction edges by internal photoemission were from 0.4 eV too low to 1.4 eV too high. These figures are from before hydrogen was tethered to the anions in the melt. The channel's gap, which the barrier for electrons subtracts, is unchecked, as are the density, the permittivity and the bonds.", "properties": {}}, "caveats": ["By our own rule, a cell is partly crystallised if its cations' strongest Bragg peak is over half a perfect crystal's. Glassy ones have 0.15 to 0.4 of it, and some lie between.", "The hybrid's gaps of these glasses can miss those of real films by about 2 eV either way. Silica's is 9.9 eV against a measured 8.9 (Afanas'ev and Stesmans, 2000)."], "quench_ps": 13.8, "partly_crystallised": false, "density_g_cm3": 3.049, "optical_permittivity_zz": 2.732, "gap_ev": {"r2scan": 4.459, "hse06": 5.528, "dielectric_dependent_pbe0": 7.437, "dielectric_dependent_pbe0_with_vibrations": 7.075}, "cations": {"Al": {"anions_around": 4.543, "median_bond_angstrom": 1.807}, "Mg": {"anions_around": 5.2, "median_bond_angstrom": 2.074}}, "largest_force_left_ev_angstrom": 0.053, "structure_from_learned_potential": {"lattice_angstrom": [[11.146, 0.0, 0.0], [0.0, 11.146, 0.0], [0.0, 0.0, 11.146]], "sites_fractional": [["O", 0.1734, 0.4691, 0.3075], ["O", 0.6717, 0.8634, 0.3207], ["Al", 0.5198, 0.4301, 0.3489], ["O", 0.8904, 0.2211, 0.5703], ["Al", 0.9127, 0.398, 0.014], ["O", 0.7778, 0.6286, 0.3447], ["O", 0.6611, 0.0761, 0.9239], ["Al", 0.8574, 0.3592, 0.6563], ["Al", 0.7153, 0.2912, 0.2093], ["O", 0.4136, 0.2102, 0.5261], ["O", 0.4988, 0.6298, 0.6016], ["O", 0.2061, 0.3885, 0.5769], ["Al", 0.927, 0.2131, 0.4031], ["Al", 0.1427, 0.6217, 0.3447], ["O", 0.3359, 0.9887, 0.4097], ["Al", 0.7666, 0.815, 0.8612], ["O", 0.3205, 0.8598, 0.1557], ["Mg", 0.6534, 0.8025, 0.1369], ["O", 0.9913, 0.0674, 0.418], ["Al", 0.0073, 0.7969, 0.8757], ["O", 0.8102, 0.7147, 0.1085], ["O", 0.9361, 0.9808, 0.6607], ["O", 0.3966, 0.3037, 0.0055], ["Al", 0.2692, 0.5756, 0.8993], ["O", 0.5546, 0.9533, 0.1027], ["O", 0.3804, 0.113, 0.1965], ["Al", 0.113, 0.9546, 0.6978], ["O", 0.623, 0.5435, 0.9887], ["O", 0.0051, 0.6628, 0.2802], ["O", 0.243, 0.2287, 0.3895], ["O", 0.0382, 0.6906, 0.9891], ["Al", 0.6837, 0.197, 0.8252], ["Al", 0.9738, 0.2123, 0.1098], ["O", 0.6233, 0.1333, 0.6806], ["O", 0.0288, 0.2094, 0.2494], ["O", 0.4223, 0.5346, 0.879], ["Al", 0.1403, 0.3123, 0.2978], ["Al", 0.9028, 0.9507, 0.086], ["O", 0.5222, 0.683, 0.1671], ["O", 0.2807, 0.7319, 0.573], ["Al", 0.8911, 0.6283, 0.9863], ["O", 0.8451, 0.4823, 0.9042], ["Al", 0.2618, 0.8592, 0.4708], ["Mg", 0.168, 0.0761, 0.4265], ["O", 0.2167, 0.1481, 0.9607], ["O", 0.0826, 0.7948, 0.7271], ["Al", 0.2228, 0.3186, 0.9973], ["O", 0.6883, 0.8812, 0.7393], ["Al", 0.42, 0.2672, 0.1588], ["O", 0.47, 0.7857, 0.7999], ["Al", 0.5773, 0.4927, 0.6396], ["O", 0.4315, 0.4659, 0.1932], ["Al", 0.538, 0.6544, 0.8913], ["Al", 0.7098, 0.0376, 0.3352], ["O", 0.716, 0.7003, 0.5491], ["O", 0.0982, 0.5942, 0.5103], ["O", 0.4206, 0.1876, 0.7946], ["O", 0.0148, 0.8884, 0.1758], ["O", 0.6306, 0.6062, 0.7691], ["O", 0.0132, 0.3951, 0.6908], ["O", 0.6109, 0.3303, 0.8746], ["Al", 0.3817, 0.7326, 0.2238], ["Al", 0.5877, 0.7525, 0.6605], ["O", 0.6493, 0.4372, 0.2357], ["O", 0.2452, 0.3162, 0.1659], ["O", 0.7177, 0.4224, 0.6941], ["Al", 0.0411, 0.443, 0.5302], ["Al", 0.4363, 0.3581, 0.8587], ["O", 0.9159, 0.5145, 0.1141], ["O", 0.4064, 0.75, 0.3826], ["O", 0.1859, 0.5691, 0.7572], ["Al", 0.3205, 0.337, 0.4832], ["Mg", 0.1652, 0.7878, 0.0715], ["O", 0.1611, 0.7892, 0.3708], ["Al", 0.3995, 0.9844, 0.1101], ["Al", 0.0189, 0.8173, 0.3113], ["Al", 0.3291, 0.8479, 0.8492], ["O", 0.8769, 0.471, 0.5322], ["O", 0.8324, 0.2876, 0.0989], ["O", 0.2779, 0.7294, 0.935], ["O", 0.908, 0.8344, 0.4233], ["Mg", 0.5599, 0.929, 0.8973], ["O", 0.2534, 0.6436, 0.2122], ["O", 0.2213, 0.489, 0.0222], ["Al", 0.9144, 0.968, 0.5079], ["Al", 0.4149, 0.134, 0.3675], ["O", 0.1524, 0.9502, 0.5469], ["Al", 0.4888, 0.2222, 0.6589], ["Al", 0.167, 0.4116, 0.7267], ["O", 0.3906, 0.9742, 0.9444], ["O", 0.545, 0.8842, 0.5715], ["O", 0.8713, 0.7033, 0.8398], ["Al", 0.1487, 0.6747, 0.6433], ["O", 0.7745, 0.0151, 0.1663], ["O", 0.1136, 0.9107, 0.9298], ["O", 0.4611, 0.2865, 0.321], ["O", 0.5594, 0.0644, 0.3676], ["O", 0.6393, 0.7801, 0.9504], ["O", 0.0712, 0.1027, 0.7734], ["O", 0.5982, 0.2128, 0.1392], ["O", 0.0251, 0.3376, 0.4159], ["Al", 0.6941, 0.4716, 0.8537], ["Al", 0.0878, 0.0649, 0.9279], ["Al", 0.3887, 0.637, 0.497], ["O", 0.0463, 0.3137, 0.0083], ["Al", 0.32, 0.0903, 0.8559], ["O", 0.8755, 0.8994, 0.9381], ["O", 0.7579, 0.0002, 0.4939], ["O", 0.972, 0.0831, 0.0302], ["O", 0.2684, 0.9681, 0.7596], ["O", 0.388, 0.4845, 0.4393], ["O", 0.8357, 0.2271, 0.7888], ["O", 0.2568, 0.3555, 0.8378], ["Al", 0.2681, 0.4853, 0.174], ["Al", 0.8708, 0.6185, 0.2182], ["O", 0.7793, 0.1992, 0.3285], ["Mg", 0.5066, 0.9006, 0.4032], ["Al", 0.9319, 0.1362, 0.7014], ["Al", 0.6556, 0.9871, 0.6181], ["Al", 0.6501, 0.0771, 0.0806], ["Al", 0.7591, 0.7744, 0.4147], ["Al", 0.5632, 0.5322, 0.1313], ["Al", 0.7551, 0.5523, 0.4829], ["O", 0.4764, 0.3798, 0.6879], ["O", 0.6203, 0.4668, 0.4774]]}, "structure_after_r2scan": {"lattice_angstrom": [[11.205, 0.151, 0.197], [0.151, 11.03, -0.087], [0.197, -0.087, 11.227]], "sites_fractional": [["O", 0.1806, 0.466, 0.3116], ["O", 0.6682, 0.8568, 0.3172], ["Al", 0.5357, 0.4256, 0.3692], ["O", 0.8914, 0.2237, 0.5729], ["Al", 0.9089, 0.3949, 0.0132], ["O", 0.7845, 0.6251, 0.3461], ["O", 0.6582, 0.0772, 0.9246], ["Al", 0.865, 0.3636, 0.6597], ["Al", 0.7135, 0.292, 0.2106], ["O", 0.4157, 0.2127, 0.522], ["O", 0.5053, 0.6351, 0.6042], ["O", 0.2125, 0.3917, 0.5692], ["Al", 0.9268, 0.2149, 0.4029], ["Al", 0.1453, 0.6219, 0.3472], ["O", 0.3359, 0.9919, 0.4103], ["Al", 0.7666, 0.8088, 0.8659], ["O", 0.3182, 0.8628, 0.1587], ["Mg", 0.6487, 0.7954, 0.14], ["O", 0.9942, 0.0667, 0.4237], ["Al", 0.0068, 0.7956, 0.8745], ["O", 0.8152, 0.7195, 0.1115], ["O", 0.8593, 0.9889, 0.6542], ["O", 0.3876, 0.2806, 0.9927], ["Al", 0.2676, 0.5733, 0.8976], ["O", 0.5542, 0.9535, 0.103], ["O", 0.3805, 0.1211, 0.1946], ["Al", 0.1399, 0.946, 0.7046], ["O", 0.62, 0.5426, 0.9918], ["O", 0.0114, 0.663, 0.2778], ["O", 0.2456, 0.2257, 0.3846], ["O", 0.0398, 0.6899, 0.9858], ["Al", 0.6812, 0.1974, 0.8253], ["Al", 0.974, 0.2113, 0.1117], ["O", 0.6327, 0.1356, 0.6802], ["O", 0.0261, 0.2092, 0.2497], ["O", 0.4218, 0.5311, 0.8796], ["Al", 0.1411, 0.3086, 0.2954], ["Al", 0.8998, 0.9475, 0.0868], ["O", 0.5166, 0.6775, 0.1752], ["O", 0.2798, 0.7341, 0.5739], ["Al", 0.8951, 0.627, 0.9865], ["O", 0.8423, 0.4815, 0.9078], ["Al", 0.2646, 0.8585, 0.4658], ["Mg", 0.1689, 0.0808, 0.439], ["O", 0.2016, 0.1492, 0.9434], ["O", 0.0791, 0.7978, 0.724], ["Al", 0.2166, 0.3162, 0.9914], ["O", 0.6839, 0.873, 0.7505], ["Al", 0.4185, 0.2755, 0.1504], ["O", 0.4719, 0.7853, 0.8074], ["Al", 0.5834, 0.4941, 0.6472], ["O", 0.4233, 0.4488, 0.1587], ["Al", 0.5355, 0.6524, 0.8957], ["Al", 0.7045, 0.039, 0.3262], ["O", 0.7213, 0.7021, 0.5507], ["O", 0.0993, 0.5971, 0.5104], ["O", 0.4245, 0.1836, 0.7844], ["O", 0.0131, 0.8876, 0.1748], ["O", 0.6303, 0.604, 0.7726], ["O", 0.0201, 0.3966, 0.6901], ["O", 0.606, 0.3318, 0.8769], ["Al", 0.3772, 0.7363, 0.2299], ["Al", 0.5918, 0.7575, 0.6653], ["O", 0.6405, 0.4389, 0.2417], ["O", 0.2363, 0.314, 0.1584], ["O", 0.7229, 0.4211, 0.6992], ["Al", 0.0477, 0.4432, 0.5302], ["Al", 0.4362, 0.3544, 0.8545], ["O", 0.9192, 0.5145, 0.1117], ["O", 0.4031, 0.759, 0.3881], ["O", 0.1896, 0.5716, 0.7549], ["Al", 0.327, 0.3406, 0.467], ["Mg", 0.1604, 0.7896, 0.0702], ["O", 0.1597, 0.7922, 0.3723], ["Al", 0.3996, 0.9859, 0.1151], ["Al", 0.0206, 0.8201, 0.3112], ["Al", 0.3328, 0.849, 0.8609], ["O", 0.8849, 0.4745, 0.5375], ["O", 0.8316, 0.2886, 0.1016], ["O", 0.2793, 0.7279, 0.9395], ["O", 0.9049, 0.8353, 0.4212], ["Mg", 0.5618, 0.9274, 0.8984], ["O", 0.2567, 0.6411, 0.2156], ["O", 0.2147, 0.4884, 0.0191], ["Al", 0.9001, 0.9736, 0.5017], ["Al", 0.4094, 0.1375, 0.3608], ["O", 0.1574, 0.9524, 0.5533], ["Al", 0.4946, 0.2197, 0.6501], ["Al", 0.1731, 0.4127, 0.7207], ["O", 0.3896, 0.9778, 0.952], ["O", 0.5633, 0.8918, 0.5758], ["O", 0.8766, 0.6985, 0.8406], ["Al", 0.1495, 0.6741, 0.6415], ["O", 0.7698, 0.0187, 0.1661], ["O", 0.1147, 0.9069, 0.926], ["O", 0.451, 0.2995, 0.3253], ["O", 0.5542, 0.0683, 0.3523], ["O", 0.6387, 0.7754, 0.9565], ["O", 0.049, 0.0734, 0.7627], ["O", 0.5966, 0.2199, 0.1392], ["O", 0.0294, 0.3343, 0.4185], ["Al", 0.6937, 0.4692, 0.8573], ["Al", 0.0782, 0.0611, 0.9193], ["Al", 0.3973, 0.6439, 0.5022], ["O", 0.0432, 0.3107, 0.0072], ["Al", 0.3282, 0.0963, 0.8624], ["O", 0.8739, 0.8969, 0.9393], ["O", 0.7496, 0.0059, 0.473], ["O", 0.9691, 0.08, 0.0316], ["O", 0.2813, 0.9676, 0.7656], ["O", 0.4, 0.4943, 0.4391], ["O", 0.8347, 0.2296, 0.7966], ["O", 0.2575, 0.3575, 0.8329], ["Al", 0.2643, 0.4827, 0.1673], ["Al", 0.8777, 0.6221, 0.2178], ["O", 0.7787, 0.2059, 0.329], ["Mg", 0.5111, 0.9094, 0.4136], ["Al", 0.9139, 0.1292, 0.6998], ["Al", 0.6846, 0.9856, 0.626], ["Al", 0.6457, 0.0785, 0.0801], ["Al", 0.7568, 0.7753, 0.4138], ["Al", 0.5548, 0.5261, 0.1319], ["Al", 0.7643, 0.5538, 0.4863], ["O", 0.4834, 0.3789, 0.6871], ["O", 0.6337, 0.4635, 0.4863]]}, "run_times": ["r²SCAN and HSE06 on the channel in our DFT code, 2 runs (3 to 12 atoms): 10 to 58 s each on 16 vCPUs (AMD EPYC).", "melt and quench of the film with PET-MAD, 16 runs (159 atoms): 2,422 to 4,992 s each on 4 vCPUs (AMD EPYC).", "relaxation of the sheet on the film with PET-MAD and D3, 16 runs (195 atoms): 284 to 959 s each on 4 vCPUs (AMD EPYC, Intel Xeon).", "r²SCAN+rVV10 relaxation of the stack in our DFT code, 16 runs (195 atoms): 62 to 202 s each on 16 vCPUs (AMD EPYC, Intel Xeon).", "melt, quench and vibrations of the glass with PET-MAD, on its energy's gradient, 6 runs (125 atoms): 2,507 to 2,859 s each on 4 vCPUs (Intel Xeon).", "r²SCAN relaxation of the glass in our DFT code, 6 runs (125 atoms): 58 to 301 s each on 16 vCPUs (AMD EPYC, Intel Xeon).", "levels of the glass in our DFT code, once with HSE06 and twice with dielectric-dependent PBE0, 6 runs (125 atoms): 125 to 426 s each on 16 vCPUs (AMD EPYC, Intel Xeon)."]}